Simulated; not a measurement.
{"property": "hyperfine couplings of a paramagnetic defect, as ESR and ENDOR would see them", "host": "hexagonal La₂O₃", "formula": "La2O3", "defect": "Ge on a site of La next to an interstitial H", "symbol": "Ge_La–H_i", "charge": 1, "spin_S": "1/2", "method": "Every coupling is calculated by DFT, and not measured, in the plane-wave PAW program VASP 6.6.1 (a patched build), with the tensors as in Szász, Hornos, Marsman and Gali (Phys. Rev. B 88, 075202). Each is under its method's name: the screened hybrid HSE06; DD-PBE0, an unscreened hybrid with a share of 1/ε∞ = 0.225 of exact exchange (with ε∞ from r²SCAN in our DFT code); the meta-GGA r²SCAN; or the GGA PBEsol. With less exact exchange a trapped carrier tends to spread further. The cell has 120 sites, on r²SCAN's lattice from our DFT code, with the Γ point alone, a cutoff of 400 eV and the PAW files Ge_d_GW, H, La_GW and O. The starting structure and the spin came from an earlier search over sites, shapes and spins, in r²SCAN and HSE06 in our DFT code. HSE06 relaxed it at that spin, aiming at forces under 0.05 eV/Å. Each method was then made self-consistent at that one structure and spin, from HSE06's orbitals. The contact term includes VASP's perturbative term for the core's polarisation at O, which VASP finds with a GGA's potential in every method. It leaves out the frozen core's polarisation at Ge and La. No quadrupole coupling is given for La, as the field gradient there depends too much on the PAW file or on spin–orbit coupling. The calculation is scalar-relativistic, with no spin–orbit coupling, and so has no g shift and no orbital term. It has no vibrations either. Nuclear spins, moments and abundances are from EasySpin's table, after Stone (IAEA INDC(NDS)-0658 and 0650).", "lab_check": "For nuclei other than transition-metal guests' own, the method passed its check against 73 measured couplings of 45 centres: HSE06's median error in a coupling's size was 7%, with 65 within 30%. DD-PBE0's was 7%, r²SCAN's 10% and PBEsol's 19%. HSE06's median error in 16 measured quadrupole couplings' sizes was 8%, and 58 of 71 centres had the point group of their source's model. Signs weren't checked, and many of the measured values were read from abstracts or from others' tables. Another 8 measured centres have no finished calculation.", "known_error": "In tests in HSE06 on a few centres, the largest coupling of the atom with the most spin changed by up to 7% in a cell twice as large (5 centres, in SiC, AlN, Si₃N₄ and HfO₂), by up to 3% with a higher cutoff and finer grids (9 centres), and by under 1% when relaxed further (10). In the first two of those tests, weaker couplings changed by up to 11% and 6%. All of those were at the Γ point. For five more centres in smaller cells of InGaZnO₄, In₂O₃ and ZnO, three of them at a mean-value point, the higher cutoff and finer grids changed none by over 4%. In narrower gaps the spin reaches further, and the errors are larger: for Se⁺ in Si, in PBEsol, 512 sites on a mesh changed the nearest Si's coupling by about 20%, and a weaker one by over a factor of two. Each PAW file was tested on a few small radicals or free ions, against all-electron X2C in PySCF in the same functional, with the coupling's operator by our own code. Each isotope below has VASP's error in a for the worst test with s-like spin, and for the worst with pure p or d spin, whose a comes from polarisation alone, where there was such a test. Those errors are percentages of the all-electron HSE06 value, and a positive one lies on the side away from zero. With p or d spin, much of r²SCAN's and PBEsol's difference from HSE06 in a is this error in the core's treatment, so b and the atoms' spins compare the functionals more fairly. The field gradients weren't tested in that way. Quadrupole couplings of B, Zn, Ga, Ge and In may be somewhat off. Searching 61 defects again, with three times the random moves, found a lower state at 7 of their 183 stable charges (4%).", "definitions": "Couplings are for H = S·A·I, with the state's whole spin S, and include the sign of the isotope's magnetic moment. The isotropic part a is the contact term. The axial part b is half of the dipolar principal value of largest size, so an axial tensor has a + 2b along its axis and a − b across it. At g = 2, 28.0 MHz splits a line by 1 mT. Vzz is the electric field gradient's principal value of largest size, and η is |Vxx − Vyy|/|Vzz|. In the methods other than HSE06, b and Vzz are from the principal values whose axes lie nearest to HSE06's. An atom's spin is the net spin, in electrons, of all the space that is nearer to it than to any other atom, so a vacancy's is shared among its neighbours. The parts by angular momentum are those within its PAW sphere, which misses much of a diffuse orbital and can take in some of a neighbour's. Places are in Å from the defect's middle. They and the axes are in the Cartesian frame of the primitive cell below. A small v is a vacancy.", "notes": ["In the search this charge was never the lowest, at any Fermi level in the gap, so it would be seen only out of equilibrium, as after light or irradiation."], "structure_in_HSE06": {"in_words": "One Ge lies 0.60 Å from a 7-fold site of La, with 4 O at 1.86 to 1.93 Å and 1 H at 2.31 Å. One H lies between the sites, with 1 O at 0.98 Å. Those two atoms are 2.31 Å apart.", "atoms_as_element_x_y_z_spin": ["Ge 0.00 0.83 0.81 0.34", "H 0.00 -0.83 -0.81 0.10", "O 0.00 -1.63 -1.37 0.02", "O 0.00 0.82 2.67 0.00", "O 0.00 2.71 0.83 0.12", "O 1.65 -0.17 0.84 0.15", "O -1.65 -0.18 0.84 0.15", "La 2.00 -2.62 0.24 0.00", "La -2.00 -2.62 0.24 0.00", "La 2.02 -0.25 -2.82 0.00", "La -2.02 -0.25 -2.82 0.00", "O 0.00 0.81 -3.43 0.01", "O 0.00 -3.73 0.89 0.00", "O 2.31 2.10 -1.41 0.01", "O -2.31 2.10 -1.41 0.01", "La 0.00 3.10 3.40 0.00", "La 1.98 -0.34 3.39 0.01", "La -1.98 -0.34 3.39 0.01", "La 0.00 -3.76 -2.83 0.00", "O 1.95 -2.55 -3.46 0.00", "O -1.96 -2.55 -3.46 0.00"]}, "spin_on_all_atoms_by_element": {"HSE06": {"Ge": 0.34, "H": 0.1, "La": 0.05, "O": 0.5}, "DD-PBE0": {"Ge": 0.34, "H": 0.1, "La": 0.06, "O": 0.5}, "r²SCAN": {"Ge": 0.34, "H": 0.1, "La": 0.06, "O": 0.5}, "PBEsol": {"Ge": 0.31, "H": 0.1, "La": 0.09, "O": 0.51}}, "isotopes": {"⁷³Ge": {"I": "9/2", "γ/2π_MHz/T": -1.49, "Q_barn": -0.19, "natural_abundance_percent": 7.73, "tests_on_radicals": {"with s-like spin": {"all_electron_a_in_HSE06_MHz": -209, "VASP's_error_percent": {"HSE06": -3, "r²SCAN": -4, "PBEsol": 0}}, "with pure p spin": {"all_electron_a_in_HSE06_MHz": -60.2, "VASP's_error_percent": {"HSE06": -12, "r²SCAN": -18, "PBEsol": 1}}, "VASP's_error_in_b_in_HSE06_percent": -1}}, "¹H": {"I": "1/2", "γ/2π_MHz/T": 42.577, "natural_abundance_percent": 99.9885, "tests_on_radicals": {"with s-like spin": {"all_electron_a_in_HSE06_MHz": 1440, "VASP's_error_percent": {"HSE06": 0, "r²SCAN": 1, "PBEsol": 0}}}}, "¹⁷O": {"I": "5/2", "γ/2π_MHz/T": -5.774, "Q_barn": -0.0256, "natural_abundance_percent": 0.038, "tests_on_radicals": {"with s-like spin": {"all_electron_a_in_HSE06_MHz": -275, "VASP's_error_percent": {"HSE06": 3, "r²SCAN": 15, "PBEsol": 6}}, "with pure p spin": {"all_electron_a_in_HSE06_MHz": -58.8, "VASP's_error_percent": {"HSE06": 5, "r²SCAN": 69, "PBEsol": 19}}, "VASP's_error_in_b_in_HSE06_percent": 2}}, "¹³⁹La": {"I": "7/2", "γ/2π_MHz/T": 6.061, "Q_barn": 0.2, "natural_abundance_percent": 99.91, "tests_on_radicals": {"with pure d spin": "none", "with s-like spin": {"all_electron_a_in_HSE06_MHz": 2920, "VASP's_error_percent": {"HSE06": -8, "r²SCAN": -11, "PBEsol": -17}}, "VASP's_error_in_b_in_HSE06_percent": -2}}}, "about_the_shells": "No symmetry was imposed on the runs. The approximate point group has those of the crystal's operations that keep the nearby atoms within 0.07 Å (0.2 Å in a flexible network, if its bonds match), and the main spins and their couplings within 15%, in HSE06 or on a mesh if one was run. Spins and tensors are averaged over it, since the supercell and its k-point often have less symmetry than the defect. Where they split like nuclei by more than that, the group found is too low. A shell is the nuclei of one element that lie about as far from the defect's middle and whose principal values match within about 5% of the largest, by symmetry or by chance. Its values are their mean, and its place, neighbours and axis are those of one of them. Only the defect's own atoms, those with the most spin and the most strongly coupled are given, and none that lies nearly as close to the defect's image in the next cell. The values are for one frozen structure, whose spin can be gathered on fewer atoms than ESR finds. A real centre that hops or tunnels between like distortions shows their average, and one on another of the host's sites may differ.", "approximate_point_group": "Cs", "shells": [{"nucleus": "⁷³Ge", "count": 1, "role": "the defect's own and the one with the most spin in HSE06", "place_Å": "0.00 0.83 0.81", "neighbours": "4 O at 1.86 to 1.93 Å", "spin_on_each_atom": {"HSE06": 0.344, "DD-PBE0": 0.34, "r²SCAN": 0.336, "PBEsol": 0.31}, "spin_in_its_sphere_in_HSE06": {"s": 0.161, "p": 0.081, "d": 0.011}, "isotropic_a_MHz": {"HSE06": -582, "DD-PBE0": -580, "r²SCAN": -565, "PBEsol": -544}, "axial_b_MHz": {"HSE06": -12.5, "DD-PBE0": -12.2, "r²SCAN": -12.1, "PBEsol": -9.66}, "principal_values_in_HSE06_MHz": [-607, -569, -569], "axis_of_b_in_HSE06": "0.00 0.08 1.00", "quadrupole_coupling_eQVzz/h_MHz": {"HSE06": 28.1, "DD-PBE0": 27.5, "r²SCAN": 27.0, "PBEsol": 20.7}, "η_in_HSE06": 0.53}, {"nucleus": "¹H", "count": 1, "role": "the defect's own", "place_Å": "0.00 -0.83 -0.81", "from_the_nearest_atom_with_the_most_spin_Å": 2.31, "neighbours": "1 O at 0.98 Å and 4 La at 2.88 to 2.91 Å", "spin_on_each_atom": {"HSE06": 0.104, "DD-PBE0": 0.103, "r²SCAN": 0.099, "PBEsol": 0.096}, "spin_in_its_sphere_in_HSE06": {"s": -0.001, "p": 0.005}, "isotropic_a_MHz": {"HSE06": -4.44, "DD-PBE0": -3.92, "r²SCAN": -2.96, "PBEsol": 1.2}, "axial_b_MHz": {"HSE06": 11.6, "DD-PBE0": 11.5, "r²SCAN": 11.7, "PBEsol": 9.94}, "principal_values_in_HSE06_MHz": [18.7, -16.2, -15.9], "axis_of_b_in_HSE06": "0.00 0.88 0.47"}, {"nucleus": "¹⁷O", "count": 2, "place_Å": "1.65 -0.17 0.84", "from_the_nearest_atom_with_the_most_spin_Å": 1.93, "neighbours": "1 Ge at 1.93 Å and 3 La at 2.53 to 2.58 Å", "spin_on_each_atom": {"HSE06": 0.146, "DD-PBE0": 0.146, "r²SCAN": 0.145, "PBEsol": 0.143}, "spin_in_its_sphere_in_HSE06": {"s": 0.013, "p": 0.109}, "isotropic_a_MHz": {"HSE06": -107, "DD-PBE0": -107, "r²SCAN": -110, "PBEsol": -95.5}, "core's_part_of_a_in_HSE06_MHz": 17.1, "axial_b_MHz": {"HSE06": -21.7, "DD-PBE0": -21.7, "r²SCAN": -21.5, "PBEsol": -19.7}, "principal_values_in_HSE06_MHz": [-151, -86.0, -85.6], "axis_of_b_in_HSE06": "0.79 -0.44 0.42", "quadrupole_coupling_eQVzz/h_MHz": {"HSE06": -4.6, "DD-PBE0": -4.59, "r²SCAN": -4.53, "PBEsol": -4.43}, "η_in_HSE06": 0.13}, {"nucleus": "¹⁷O", "count": 1, "place_Å": "0.00 2.71 0.83", "from_the_nearest_atom_with_the_most_spin_Å": 1.88, "neighbours": "1 Ge at 1.88 Å and 3 La at 2.52 to 2.60 Å", "spin_on_each_atom": {"HSE06": 0.122, "DD-PBE0": 0.122, "r²SCAN": 0.121, "PBEsol": 0.12}, "spin_in_its_sphere_in_HSE06": {"s": 0.01, "p": 0.09}, "isotropic_a_MHz": {"HSE06": -88.4, "DD-PBE0": -87.8, "r²SCAN": -90.8, "PBEsol": -79.7}, "core's_part_of_a_in_HSE06_MHz": 14.0, "axial_b_MHz": {"HSE06": -18.0, "DD-PBE0": -18.0, "r²SCAN": -17.9, "PBEsol": -16.3}, "principal_values_in_HSE06_MHz": [-124, -70.7, -70.2], "axis_of_b_in_HSE06": "0.00 0.91 0.41", "quadrupole_coupling_eQVzz/h_MHz": {"HSE06": -4.85, "DD-PBE0": -4.83, "r²SCAN": -4.75, "PBEsol": -4.65}, "η_in_HSE06": 0.09}, {"nucleus": "¹⁷O", "count": 1, "place_Å": "0.00 -1.63 -1.37", "from_the_nearest_atom_with_the_most_spin_Å": 3.28, "neighbours": "1 H at 0.98 Å and 5 La at 2.58 to 2.85 Å", "spin_on_each_atom": {"HSE06": 0.02, "DD-PBE0": 0.02, "r²SCAN": 0.021, "PBEsol": 0.018}, "spin_in_its_sphere_in_HSE06": {"s": 0.002, "p": 0.016}, "isotropic_a_MHz": {"HSE06": -14.8, "DD-PBE0": -14.8, "r²SCAN": -15.1, "PBEsol": -15.0}, "core's_part_of_a_in_HSE06_MHz": 2.71, "axial_b_MHz": {"HSE06": -3.74, "DD-PBE0": -3.73, "r²SCAN": -3.89, "PBEsol": -3.24}, "principal_values_in_HSE06_MHz": [-22.3, -11.1, -11.0], "axis_of_b_in_HSE06": "0.00 0.92 0.40", "quadrupole_coupling_eQVzz/h_MHz": {"HSE06": -7.05, "DD-PBE0": -7.02, "r²SCAN": -7.06, "PBEsol": -6.42}, "η_in_HSE06": 0.06}, {"nucleus": "¹³⁹La", "count": 2, "place_Å": "1.98 -0.34 3.39", "from_the_nearest_atom_with_the_most_spin_Å": 3.46, "neighbours": "7 O at 2.34 to 2.68 Å", "spin_on_each_atom": {"HSE06": 0.005, "DD-PBE0": 0.005, "r²SCAN": 0.006, "PBEsol": 0.008}, "spin_in_its_sphere_in_HSE06": {"d": 0.002, "f": 0.001}, "isotropic_a_MHz": {"HSE06": 16.7, "DD-PBE0": 17.1, "r²SCAN": 17.5, "PBEsol": 22.4}, "axial_b_MHz": {"HSE06": 0.84, "DD-PBE0": 0.87, "r²SCAN": 0.88, "PBEsol": 0.98}, "principal_values_in_HSE06_MHz": [18.4, 16.0, 15.6], "axis_of_b_in_HSE06": "0.03 -0.01 1.00"}, {"nucleus": "¹³⁹La", "count": 2, "place_Å": "-2.00 -2.62 0.24", "from_the_nearest_atom_with_the_most_spin_Å": 4.03, "neighbours": "7 O at 2.33 to 2.75 Å and 1 H at 2.88 Å", "spin_on_each_atom": {"HSE06": 0.005, "DD-PBE0": 0.005, "r²SCAN": 0.006, "PBEsol": 0.008}, "spin_in_its_sphere_in_HSE06": {"d": 0.002, "f": 0.001}, "isotropic_a_MHz": {"HSE06": 13.8, "DD-PBE0": 14.2, "r²SCAN": 13.8, "PBEsol": 18.0}, "axial_b_MHz": {"HSE06": 1.37, "DD-PBE0": 1.41, "r²SCAN": 1.45, "PBEsol": 1.64}, "principal_values_in_HSE06_MHz": [16.6, 12.7, 12.2], "axis_of_b_in_HSE06": "-0.18 0.94 0.29"}, {"nucleus": "¹³⁹La", "count": 1, "place_Å": "0.00 3.10 3.40", "from_the_nearest_atom_with_the_most_spin_Å": 3.45, "neighbours": "7 O at 2.34 to 2.66 Å", "spin_on_each_atom": {"HSE06": 0.004, "DD-PBE0": 0.004, "r²SCAN": 0.005, "PBEsol": 0.006}, "spin_in_its_sphere_in_HSE06": {"d": 0.002, "f": 0.001}, "isotropic_a_MHz": {"HSE06": 14.9, "DD-PBE0": 15.3, "r²SCAN": 15.4, "PBEsol": 20.1}, "axial_b_MHz": {"HSE06": 0.51, "DD-PBE0": 0.52, "r²SCAN": 0.53, "PBEsol": 0.55}, "principal_values_in_HSE06_MHz": [15.9, 14.6, 14.2], "axis_of_b_in_HSE06": "0.00 0.14 0.99"}], "agreement_between_methods": {"about": "Each is against HSE06. The overlap is 1 − Σ|s − s′|/Σ(|s| + |s′|) over all atoms, and is 1 where their spins are the same. The counts and the mean are over the shells above that have a principal value of 5 MHz or more in HSE06, and the mean is of the changes' sizes, in the principal value whose axis lies nearest to that of HSE06's largest. DD-PBE0 has nearly HSE06's share of exact exchange in this host, so their agreement is little test.", "DD-PBE0": {"overlap_of_the_atoms'_spins": 1.0, "shells_with_the_same_sign_of_a": "8 of 8", "same_strongest_shell": true, "mean_change_in_the_largest_principal_value_percent": 1}, "r²SCAN": {"overlap_of_the_atoms'_spins": 0.99, "shells_with_the_same_sign_of_a": "8 of 8", "same_strongest_shell": true, "mean_change_in_the_largest_principal_value_percent": 3}, "PBEsol": {"overlap_of_the_atoms'_spins": 0.95, "shells_with_the_same_sign_of_a": "7 of 8", "same_strongest_shell": true, "mean_change_in_the_largest_principal_value_percent": 17}}, "host_crystal": {"space_group": "P-3m1", "primitive_cell_Å": ["3.9352 0.0000 0.0000", "-1.9676 3.4080 0.0000", "0.0000 0.0000 6.1270"], "supercell_matrix": [[2, 4, 0], [2, -2, 0], [-1, -2, -2]], "nearest_image_Å": 13.6}, "run_times": ["a rough start in PBEsol or PBEsol+U, an HSE06 relaxation, and the couplings in HSE06 and then in the three other methods, in VASP (121 atoms): 9,730 s on 16 vCPUs (Intel Xeon)."]}